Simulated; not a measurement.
{"formula": "KYTe2", "space_group": "R-3m", "property": "electric field gradients and quadrupole couplings", "method": {"name": "r²SCAN+rVV10", "program": "dft", "known_error": "In our tests on 74 crystals, 83 quadrupole couplings of various elements lay typically 10% from the measured ones, and within 25% four times in five, though small ones can be far off."}, "notes": ["The gradients are for atoms at rest. Vzz is the tensor's principal value of largest size. A coupling is the size of eQVzz/h, for the isotope's tabulated quadrupole moment Q (Stone, IAEA, INDC(NDS)-0833, 2021).", "Spin–orbit coupling is left out, which can move the gradients at and beside Te. In our tests it moved some heavy elements' by next to nothing, and Bi's in Bi₂Se₃ by over half.", "The remaining notes are on the crystal's structure and ground state.", "The gap in r²SCAN+rVV10 is typically 20 to 30% too narrow, by our tests.", "With spin–orbit coupling a gap in r²SCAN+rVV10 is usually too narrow, so it needn't be nearer the real one than the gap without."], "values": {"sites": {"K": {"Vzz_1e21_V_per_m2": -0.86, "asymmetry": 0.0, "Vzz_axis": "along c", "isotope": "39K", "quadrupole_coupling_size_MHz": 1.26, "highest_NQR_line_MHz": 0.63}, "Y": {"Vzz_1e21_V_per_m2": 0.042, "asymmetry": 0.0}, "Te": {"Vzz_1e21_V_per_m2": -0.5, "asymmetry": 0.0}}}, "structure": {"cell": {"a": 4.464, "c": 24.301}, "sites": [["K", "3a", 0, 0, 0], ["Y", "3b", 0, 0, 0.5], ["Te", "6c", 0, 0, 0.2373]], "relaxed_in": "r²SCAN+rVV10", "starting_structure": "a calculated one from the Materials Project"}, "ground_state": {"method": "r²SCAN+rVV10", "program": "dft", "energy_above_hull_meV_per_atom": 0, "magnetic_order": "none"}, "run_times": {"this_property": ["r²SCAN+rVV10 single point with electric field gradients (4 atoms, 338 k-points): 6 s on 4 vCPUs (AMD EPYC)."]}}